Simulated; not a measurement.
{"formula": "CsCl5", "space_group": "C2/m", "property": "refractive index and optical absorption", "method": {"name": "r²SCAN+rVV10 by independent particles, moved to HSE06's gap, without excitons, local fields, phonons or spin–orbit coupling", "program": "dft", "known_error": "In our tests on 54 crystals with direct gaps over 1.2 eV, it missed the refractive index measured below the gap by 3% on average, while Abbe numbers were about a quarter too high, and absorption near the edge was often only half the measured."}, "notes": ["Local fields, which are strong in a molecule or a molecular ion, would lower the index most along its bonds, and can halve the birefringence.", "The onsets share the error of HSE06's gap. In our tests on 150 semiconductors to which it gave 1 to 4 eV, HSE06 missed the measured gap by 0.3 eV on average, and was up to about 1 eV too narrow in ionic ones.", "Coordinates of k are in the reciprocal axes of the conventional cell.", "The remaining notes are on the crystal's structure and ground state.", "DFT overbinds the Cl₃⁻ ion. In our test of the free ion, Cl⁻ and Cl₂ bind by 1.07 eV in CCSD(T), but by 1.50 in r²SCAN and 1.29 in HSE06. So a crystal that holds it can seem more stable than it is, by about that difference for each ion. In our tests on three salts of Br₃⁻ and I₃⁻, which are measured from the solid halogens, r²SCAN and HSE06 differed by under 0.1 eV, against 0.6 to 0.7 for those of F₃⁻.", "The gap of a halide in r²SCAN+rVV10 is typically 25 to 35% too narrow, by our tests."], "values": {"refractive_index_at_long_wavelengths": 2.0, "electronic_permittivity": 4.02, "refractive_index_at_589_nm": 2.13, "refractive_index_at_589_nm_by_polarisation": {"along b": 1.59, "at 16° from c": 2.14, "at 52° from a": 2.55}, "birefringence_at_long_wavelengths": 0.76, "birefringence_at_589_nm": 0.96, "abbe_number": 10, "onset_of_direct_absorption_at_1_per_μm_eV": 3.75, "onset_above_band_gap_eV": 0.24, "onset_of_direct_absorption_at_10_per_μm_eV": 3.85, "direct_absorption_at_589_nm_per_μm": 0, "efficiency_of_an_ideal_solar_cell_0.5_μm_thick_by_direct_absorption_percent": 0.4}, "structure": {"cell": {"a": 9.228, "b": 6.572, "c": 7.313, "beta": 125.8}, "sites": [["Cs", "2a", 0, 0, 0], ["Cl", "2c", 0, 0, 0.5], ["Cl", "4i", 0.2833, 0, 0.8272], ["Cl", "4i", 0.4417, 0, 0.5841]], "relaxed_in": "r²SCAN+rVV10", "starting_structure": "a calculated one from the Alexandria database"}, "ground_state": {"method": "r²SCAN+rVV10", "program": "dft", "energy_above_hull_meV_per_atom": 0, "magnetic_order": "none"}, "notes_on_the_results": {"notes": ["Every transition is moved up by 0.93 eV, which makes the least direct gap 3.60 eV, as in HSE06. The band gap in HSE06 is 3.50 eV, and without phonons nothing is absorbed between the two.", "The transition across r²SCAN+rVV10's least direct gap, at a point near k = (0.79, 0, −0.31), is forbidden or nearly so: its Kane energy 2|p|²/m is under 0.01 eV. The first transition at that point whose mean Kane energy is 1 eV or more lies 0.29 eV higher.", "Some polarisation reaches 1 per μm at 3.72 eV, and at 8.29 eV all of them do, a spread of 4.57 eV. The first polarisation lies nearly perpendicular to the bc plane and the last along b, 90° apart. In between, the strongest absorption falls back to 0.39 per μm, at 7.47 eV.", "Up to 11 eV, the mean ε₂, smoothed by 0.1 eV, has 5 peaks, of which the lowest in energy and the most prominent are 12 at 4.1 eV, 4.2 at 5.2 eV, 1.5 at 6.4 eV and 4.1 at 9.3 eV.", "The remaining notes are on the crystal's structure and ground state.", "The crystal's relaxation began in space group Cm with 6 atoms in the primitive cell, and ended within 0.03 Å of the higher symmetry of space group C2/m."]}, "run_times": {"this_property": ["HSE06 single point with band energies (6 atoms, 48 k-points, bands at 6 k-points): 19 s on 16 vCPUs (Intel Xeon).", "r²SCAN+rVV10 single point with independent-particle optics (6 atoms, 100 k-points, 55 bands, k·p interpolation between the k-points): 54 s on 4 vCPUs (Intel Xeon).", "r²SCAN+rVV10 single point with independent-particle optics (6 atoms, 100 k-points, 1 k-point for the optics, 14 empty bands): 46 s on 4 vCPUs (Intel Xeon).", "Together these used 12 vCPU-minutes."]}}